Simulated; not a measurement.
{"step": "Si–Si + HCl → Si–Cl + H–Si", "site": "a vacancy of O", "place": "0.9 Å into the Si₀.₇₅Ge₀.₂₅ from interface 1, strained Si₀.₇₅Ge₀.₂₅(001) under SiO₂", "stack": "SiO₂ on strained Si₀.₇₅Ge₀.₂₅(001)", "series": ["the reactions of one O vacancy (at O208, a vacancy of O) in a stack of SiO₂ on strained Si₀.₇₅Ge₀.₂₅(001), by the reagent", "the step Si–Si + HCl → Si–Cl + H–Si, at the O vacancy of amorphous SiO₂ in a stack of SiO₂ on strained Si₀.₇₅Ge₀.₂₅(001), by its depth at interface 1, strained Si₀.₇₅Ge₀.₂₅(001) under SiO₂", "Si–Si + HCl → Si–Cl + H–Si, at the vacancy that O208 leaves in a stack of SiO₂ on Si(001) (model 3), and in stacks of the same bonding, by the channel's share of Ge"], "model": "The clean cell has 208 atoms and is 10.9 × 10.9 Å in the plane. It repeats 18 Å of Si₀.₇₅Ge₀.₂₅ and 12 Å of amorphous SiO₂, with no vacuum. In the plane the Si₀.₇₅Ge₀.₂₅ has r²SCAN's lattice constant of Si (a = 5.444 Å). The alloy is ordered, but its atoms that bond to the film's anions are all Si, and so are those that bear H. Its band edges are those of a 16-atom cell of another order, which in r²SCAN lay within 0.06 eV (about 10% of the gap) of the mean of six random 64-atom ones. The film is one small, fully bonded network of about 2.2 g/cm³, which stands in for the glass. The channel's atoms with one, two and three bonds to O number 2, 5 and 2 at interface 1, and 2, 5 and 0 at interface 2. The cell has the bonds of a model of SiO₂ on Si(001). That is one of 48 networks that were annealed by switching bonds under a model of springs, with six H atoms on chosen sorts of site. The learned potential PET-MAD relaxed the lowest, and r²SCAN chose among eight for a low energy, a clean gap, a small field in the channel and a usual density. The cell was aged until 47 anneals and pushes with PET-MAD proposed nothing that r²SCAN put 0.01 eV lower. r²SCAN then relaxed its atoms and its period. A real interface has many local structures, and this is only one. The disorder of so small a cell leaves a built-in field of about 0.5 V/nm in the film, in HSE06, which shifts its levels with depth. The alloy's order has two planes of pure Si and two of half Ge in turn, which a trend with depth will follow. The three planes beside interface 2 have no Ge.", "method": "Plane-wave PAW DFT in our DFT code, with waves that fade out about a cutoff of 510 eV and end at 561, the one k-point (¼, ¼, ¼) and 0.01 eV of Gaussian smearing. A model of springs sketched routes for this step, with its possible partners and the sides from which they meet. A learned potential followed those, and proposed 2 routes. The meta-GGA r²SCAN took a single point at each one's top, and relaxed the ends of each, with all atoms free in a fixed lattice. It ran a climbing-image nudged elastic band of five inner images on 2 of them, and the one with about the lowest top is given, with a preference for the named bonds and for low ends. The screened hybrid HSE06 then relaxed that route's ends and band again. The values in the double range-separated hybrid HISS are single points on HSE06's structures. The values in r²SCAN+rVV10 and the GGA RPBE are single points on r²SCAN's structures. The periodic images of each stage's fitted dipole are removed by this study's own model of layered dielectrics. Every functional's start, top and end were solved with a search for lower electronic states. This is one step at one site of one model, and another mechanism can be lower. The energies have no vibrations, tunnelling or temperature.", "known_errors": "Against 10 measured activation energies of H₂'s reaction with dangling bonds and of the H's loss, with zero-point terms, HSE06 was 0.35 eV off on average (16% of their size). That missed our marks, but beat predicting no change between like cases. The others' mean misses were: HISS 0.36 eV (17%), r²SCAN 0.39 eV (18%). At the Si and Ge of a channel, its barriers counted from H₂ in the gas were on average 0.33 eV too low (21%), and its energies to free an H atom 0.48 eV too high (18%). Some of the measured barriers count from H₂ dissolved in the oxide, which could move that first error by 0.1 eV (6%) either way. Those are all in Si, SiGe, SiC or SiO₂, and no other material's, passivant's or step's energy was checked. In 162 cases drawn at random, a wider search from another seed found a top over 0.1 eV lower in r²SCAN for 11, by up to 1.05 eV (65% of its barrier). In 124 cases, VASP's r²SCAN barrier on the same structures differed by 0.01 eV on average (0.9%). A site alone was relaxed once from the clean stack's structure, with no search for lower forms. ", "notes": ["In HSE06 the path passes a well of at least 0.41 eV, so it is more than one step, and only one of its tops was climbed.", "In r²SCAN the program warned that an end may lie above its minimum, which would make the barrier from it too low.", "In r²SCAN the path passes a well of at least 0.37 eV, so it is more than one step, and only one of its tops was climbed."], "conventions": "The reaction energy is the end's less the start's. Each is this route's own local minimum, with the reactants or the products side by side, and their lowest form can lie well under it. Atoms keep their numbers in the clean stack, but for added ones and the site's own H, which follow those, and z runs across the layers. Each near atom is given in one periodic image, so a bond may cross the cell's edge. An IAO charge is an atom's charge in our DFT code's intrinsic atomic orbitals.", "bonds_in_HSE06": {"broken": ["Si98–Si99", "Cl209–H210"], "formed": ["Si98–H210", "Si99–Cl209"]}, "barrier_eV": {"HSE06": 0.66, "HISS": 0.75, "r²SCAN": 0.52, "r²SCAN+rVV10": 0.52, "RPBE": 0.61}, "reverse_barrier_eV": {"HSE06": 1.79, "HISS": 2.0, "r²SCAN": 1.68, "r²SCAN+rVV10": 1.66, "RPBE": 1.46}, "reaction_energy_eV": {"HSE06": -1.14, "HISS": -1.25, "r²SCAN": -1.15, "r²SCAN+rVV10": -1.14, "RPBE": -0.85}, "eV over the neutral site alone and HCl in the gas": {"start": {"HSE06": 0.77, "HISS": 0.65, "r²SCAN": 0.53, "r²SCAN+rVV10": 0.25, "RPBE": 1.32}, "top": {"HSE06": 1.42, "HISS": 1.4, "r²SCAN": 1.05, "r²SCAN+rVV10": 0.78, "RPBE": 1.92}, "end": {"HSE06": -0.37, "HISS": -0.6, "r²SCAN": -0.62, "r²SCAN+rVV10": -0.88, "RPBE": 0.46}}, "agreement_of_the_functionals": {"spread_of_the_barrier": "0.23 eV, or 35% of HSE06's barrier", "all_give_the_reaction_energy_one_sign": true}, "paths": {"HSE06": {"distance_along_it_angstrom": [0.0, 1.65, 3.5, 5.51, 7.84, 10.03, 12.25], "uncorrected_energy_eV": [0.0, 0.12, 0.02, 0.66, -1.14, -0.73, -1.14], "lengths_angstrom": {"Si98–Si99": [2.61, 2.61, 2.61, 3.0, 3.66, 3.24, 3.65], "Si98–H210": [4.52, 3.4, 2.88, 1.9, 1.48, 1.92, 1.49], "Si99–Cl209": [3.03, 3.08, 3.02, 2.87, 2.08, 2.63, 2.08], "Cl209–H210": [1.28, 1.28, 1.28, 1.68, 2.43, 2.45, 2.43]}}, "r²SCAN": {"distance_along_it_angstrom": [0.0, 1.82, 3.81, 6.0, 8.3, 8.3, 10.59], "uncorrected_energy_eV": [0.0, 0.11, 0.52, -1.15, -0.79, -0.79, -1.16], "lengths_angstrom": {"Si98–Si99": [2.62, 2.62, 3.01, 3.62, 3.29, 3.29, 3.64], "Si98–H210": [4.52, 3.08, 1.91, 1.49, 1.92, 1.92, 1.49], "Si99–Cl209": [3.05, 3.11, 2.91, 2.09, 2.77, 2.77, 2.09], "Cl209–H210": [1.29, 1.29, 1.69, 2.45, 2.45, 2.45, 2.45]}}}, "hydrogen's_vibrations_in_r²SCAN": {"moving_atoms_with_all_others_held": ["H210"], "harmonic_modes_per_cm": {"start": [203, 386, 2836], "top": ["797i", 752, 1100], "end": [594, 825, 2106]}, "zero_point_energy_to_add_eV": {"barrier": {"H": -0.098, "D": -0.069}, "reverse_barrier": {"H": -0.104, "D": -0.073}, "reaction_energy": {"H": 0.006, "D": 0.004}}}, "rates": {"about": "Estimates as (kT/h) exp(−barrier/kT), with any zero-point term above, and with no entropy or tunnelling. They are for atoms that already lie as at that end, so the supply of a reactant isn't in them. A barrier under 0.15 eV has none, nor has a path with no top between its ends, or an end that is held or that lies over a dip. The isotope ratio is from the harmonic partition functions of the modes above. An error of 0.1 eV is a factor of 18 at 125 °C, and of 6 at 400 °C.", "forward at 125 °C": {"log10_per_second": {"HSE06": 5.8, "HISS": 4.7, "r²SCAN": 7.6, "r²SCAN+rVV10": 7.6, "RPBE": 6.4}, "spread_in_decades": 2.9, "rate_over_that_with_D_for_every_moving_H": 3.1}, "forward at 400 °C": {"log10_per_second": {"HSE06": 8.9, "HISS": 8.3, "r²SCAN": 10.0, "r²SCAN+rVV10": 10.0, "RPBE": 9.3}, "spread_in_decades": 1.7, "rate_over_that_with_D_for_every_moving_H": 2.1}, "reverse at 125 °C": {"log10_per_second": {"HSE06": -8.4, "HISS": -11.1, "r²SCAN": -7.0, "r²SCAN+rVV10": -6.8, "RPBE": -4.2}, "spread_in_decades": 6.9, "rate_over_that_with_D_for_every_moving_H": 2.6}, "reverse at 400 °C": {"log10_per_second": {"HSE06": 0.5, "HISS": -1.0, "r²SCAN": 1.3, "r²SCAN+rVV10": 1.5, "RPBE": 3.0}, "spread_in_decades": 4.0, "rate_over_that_with_D_for_every_moving_H": 1.9}}, "electrons_in_HSE06": {"gap of Si₀.₇₅Ge₀.₂₅, eV": 0.91, "start": {"iao_charges": {"Cl209": -0.14, "H210": 0.24, "Si99": 0.58, "Si98": 0.56}}, "top": {"iao_charges": {"Cl209": -0.43, "H210": 0.05, "Si99": 0.73, "Si98": 0.66}, "localised orbitals over the valence edge of Si₀.₇₅Ge₀.₂₅": [{"eV": -2.71, "spin": "both", "filling": 1.0, "largest_shares": {"Cl209": 0.26}}]}, "end": {"iao_charges": {"Cl209": -0.27, "H210": -0.16, "Si99": 0.84, "Si98": 0.7}}}, "ends_in_HSE06": {"start": [{"atom": "Cl209", "bonds_angstrom": {"H210": 1.283}}, {"atom": "H210", "bonds_angstrom": {"Cl209": 1.283}}, {"atom": "Si99", "bonds_angstrom": {"O190": 1.661, "Si92": 2.347, "Ge91": 2.393, "Si98": 2.611}, "bond_angles_degrees": [98.9, 104.2, 105.7, 106.1, 107.0, 132.5]}, {"atom": "Si98", "bonds_angstrom": {"O203": 1.663, "Ge95": 2.314, "Si90": 2.331, "Si99": 2.611}, "bond_angles_degrees": [97.9, 101.3, 107.6, 109.5, 111.6, 128.8]}], "end": [{"atom": "Cl209", "bonds_angstrom": {"Si99": 2.078}}, {"atom": "H210", "bonds_angstrom": {"Si98": 1.485}}, {"atom": "Si99", "bonds_angstrom": {"O190": 1.638, "Cl209": 2.078, "Ge91": 2.364, "Si92": 2.372}, "bond_angles_degrees": [98.0, 101.2, 105.9, 107.7, 110.2, 131.1]}, {"atom": "Si98", "bonds_angstrom": {"H210": 1.485, "O203": 1.634, "Ge95": 2.268, "Si90": 2.299}, "bond_angles_degrees": [96.5, 100.3, 109.7, 109.7, 114.8, 122.9]}]}, "near_atoms_in_HSE06_angstrom": {"start": {"H210": [-1.79, -0.17, 2.25], "Cl209": [-1.07, -0.72, 1.34], "Si99": [-0.61, 1.26, -0.91], "Si98": [1.44, -0.36, -0.91], "O203": [2.27, -0.99, 0.38], "O190": [-1.42, 2.04, 0.32], "O108": [-0.24, -2.59, -0.58], "Si90": [0.44, -2.13, -2.05], "Ge91": [-2.34, 0.21, -2.18], "O200": [2.08, 2.29, 1.76], "Si97": [-1.76, -3.16, -0.43], "Si92": [0.26, 2.95, -2.29], "Ge95": [3.16, 0.57, -2.14], "Si81": [-1.03, -1.13, -3.61], "Si131": [-2.79, 2.46, 1.07], "H109": [-3.92, -1.19, 0.3], "Si123": [3.57, -1.68, 1.07], "O191": [-3.85, 1.2, 1.11], "O157": [0.65, -2.39, 3.49], "O183": [0.48, 1.81, 3.76], "O166": [-1.04, -0.48, 4.22], "Si84": [1.72, 1.73, -3.65], "O197": [-2.16, -3.74, 1.03], "O204": [-2.36, 2.84, 2.58], "Si124": [-0.75, -2.1, 4.23], "Ge103": [4.34, 1.99, -0.48], "O177": [-1.99, -2.8, 3.46], "Si126": [-0.14, 0.73, 4.81], "O171": [4.04, -3.05, 0.34], "Si85": [4.39, -1.04, -3.46]}, "top, those over 0.1 Å from the start": {"H210": [0.0, 0.0, 0.0], "Cl209": [-1.05, -0.55, 1.2], "Si99": [-0.78, 1.36, -0.93], "Si98": [1.56, -0.52, -0.95], "O203": [2.37, -1.1, 0.35], "O190": [-1.51, 2.23, 0.24], "O108": [-0.14, -2.71, -0.61], "Si123": [3.65, -1.73, 1.11], "O171": [4.13, -3.11, 0.41]}, "end, those over 0.1 Å from the start": {"H210": [0.87, 0.44, -0.92], "Cl209": [-0.63, 0.49, 0.99], "Si99": [-1.06, 1.52, -0.76], "Si98": [1.84, -0.68, -1.08], "O203": [2.44, -1.1, 0.38], "O190": [-2.04, 2.66, -0.11], "Si90": [0.49, -2.26, -2.06], "O200": [2.19, 2.31, 1.83], "Si92": [0.31, 2.84, -2.17], "Ge95": [3.4, 0.5, -2.24], "Si131": [-3.07, 2.68, 1.14], "Si123": [3.71, -1.73, 1.13], "O191": [-3.9, 1.29, 1.22], "O157": [0.68, -2.31, 3.34], "O183": [0.5, 1.97, 3.8], "O166": [-0.98, -0.34, 3.95], "Si84": [1.75, 1.62, -3.57], "O197": [-2.16, -3.82, 0.94], "O204": [-2.34, 3.0, 2.55], "Si124": [-0.74, -1.95, 4.02], "O177": [-1.96, -2.61, 3.21], "Si126": [-0.16, 0.82, 4.73], "O171": [4.14, -3.11, 0.41], "Si85": [4.53, -1.09, -3.58]}}, "other_routes_in_r²SCAN": ["Its top lies 0.02 eV over the given one's, and in it Si98–H210 also forms, Si99–Cl209 also forms, Si98–Cl209 doesn't change as named and Si99–H210 doesn't change as named."], "run_times": ["r²SCAN relaxation in our DFT code (208 atoms): 37 s on 16 vCPUs (AMD EPYC).", "r²SCAN single point with a search for lower states in our DFT code, 5 runs (207 to 209 atoms): 87 to 424 s each on 16 vCPUs (AMD EPYC, Intel Xeon).", "sketches of the reaction's routes from a model of springs: 4 s on 2 vCPUs (AMD EPYC).", "searches for saddles and their ends with a learned potential, and not DFT (209 atoms): 18 s on one shared H100.", "r²SCAN single point in our DFT code, 2 runs (209 atoms): 29 to 52 s each on 16 vCPUs (AMD EPYC, Intel Xeon).", "r²SCAN relaxation of a reaction's end in our DFT code, 5 runs (207 to 209 atoms): 76 to 162 s each on 16 vCPUs (AMD EPYC, Intel Xeon).", "r²SCAN elastic band in our DFT code, 2 runs (209 atoms): 797 to 1,239 s each on 16 vCPUs (AMD EPYC, Intel Xeon).", "HSE06 relaxation in our DFT code (208 atoms): 221 s on 16 vCPUs (AMD EPYC).", "HSE06 single point with a search for lower states in our DFT code, 2 runs (207 to 208 atoms): 29 to 34 s each on one H100.", "HSE06 relaxation of a reaction's end in our DFT code, 2 runs (209 atoms): 308 to 652 s each on 16 vCPUs (AMD EPYC, Intel Xeon).", "HSE06 elastic band in our DFT code (209 atoms): 1,961 s on 32 vCPUs (Intel Xeon).", "HSE06 single point with a search for lower states in our DFT code, 3 runs (209 atoms): 385 to 598 s each on 32 vCPUs (AMD EPYC, Intel Xeon).", "HSE06 relaxation of a reaction's end in our DFT code (207 atoms): 14 s on one H100.", "HISS single point with a search for lower states in our DFT code, 3 runs (209 atoms): 501 to 1,461 s each on 32 vCPUs (AMD EPYC, Intel Xeon).", "HISS single point with a search for lower states in our DFT code (208 atoms): 58 s on one H200.", "HISS single point with a search for lower states in our DFT code (207 atoms): 44 s on one H100.", "RPBE single point with a search for lower states in our DFT code, 5 runs (207 to 209 atoms): 51 to 210 s each on 16 vCPUs (AMD EPYC, Intel Xeon).", "r²SCAN+rVV10 single point with a search for lower states in our DFT code, 5 runs (207 to 209 atoms): 75 to 210 s each on 16 vCPUs (AMD EPYC, AMD EPYC 9755, Intel Xeon).", "r²SCAN displacements of hydrogen in our DFT code, 3 runs (209 atoms): 99 to 161 s each on 16 vCPUs (AMD EPYC)."]}